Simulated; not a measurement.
{"formula": "Ge2Sb2Te5", "space_group": "P-3m1", "property": "barrier to an atom's migration", "of": {"atom": "Te", "mechanism": "interstitial", "path": "the easiest"}, "method": {"name": "a search for hops in the learned potential PET-MAD, which gave no path to be calculated in r²SCAN+rVV10", "program": "UPET 0.3.1 and ASE 3.30", "known_error": "For self-interstitials in our tests, plain r²SCAN was within 0.06 eV of the measured barrier in four pure metals, and 0.8 eV above it in platinum."}, "notes": ["The search ran in the learned potential PET-MAD, in a supercell of 81 atoms that repeats every 12.6 Å, with the crystal's lattice held. The interstitial and its saddles were then relaxed again in a cell of 243 atoms (21.8 Å), whose energies are given.", "Within one search, any second potential only recalculates the energies, with no atom moved, and its figures aren't given here.", "The values leave out spin–orbit coupling."], "caution": "Some of these results are doubtful; see the notes after them.", "values": {"barrier_eV": null}, "structure": {"cell": {"a": 4.212, "c": 17.706}, "sites": [["Ge", "2c", 0, 0, 0.3343], ["Sb", "2d", "1/3", "2/3", 0.1138], ["Te", "1a", 0, 0, 0], ["Te", "2d", "1/3", "2/3", 0.4136], ["Te", "2d", "1/3", "2/3", 0.7878]], "relaxed_in": "r²SCAN+rVV10", "starting_structure": "a calculated one from the Materials Project"}, "ground_state": {"method": "r²SCAN+rVV10", "program": "dft", "energy_above_hull_meV_per_atom": 29, "magnetic_order": "none"}, "notes_on_the_results": {"notes": ["No barrier is given, since in the learned potential PET-MAD the extra Te takes a site of Ge and pushes that atom out, which would then move on in its place.", "The interstitial can rest in several forms. Form A is at (0.05, 0.10, 0.32), with 1 Ge at 2.76 Å and 3 Te at 2.83 to 3.17 Å (1 atom of Ge has moved 2.5 Å). Form B, which is as low, is a pair of Te atoms 2.67 Å apart that share one Te2 site. Form C, which is 0.07 eV higher, is at (0.28, 0.14, 0.43), with 1 Ge at 2.66 Å and 3 Te at 2.85 to 3.27 Å. Form D, which is 0.17 eV higher, is a pair of Te atoms 2.70 Å apart that share one Te2 site.", "Energies are counted from the interstitial's lowest form. The interstitial's lowest hops are one from form B to form C, in which 2 atoms move together, by 1.06 and 0.96 Å, with its saddle at 0.13 eV; one from form B to form B, in which 2 atoms move together, by 1.56 and 1.49 Å, at 0.15 eV. Of 16 candidate hops, 5 were followed to a saddle, and 3 of those proved to be several hops in a row.", "As the potential relaxes them, without DFT, the hops that it followed to a saddle cross the crystal in the ab plane at 0.15 eV, which fails a check and may be far off. That figure doesn't count as a value. Every barrier, place, length and energy here, but the perfect crystal's, comes from structures that the learned potential relaxed and DFT didn't.", "The remaining notes are on the crystal's structure and ground state.", "Another structure of this formula, one from the Materials Project in space group P-3m1 too but with its atoms arranged differently, lies 6 meV per atom below the crystal.", "The ground state's bands, in r²SCAN+rVV10, touch or overlap only slightly, and that functional can close a real gap.", "Spin–orbit coupling takes the ground state's density of states at the Fermi level from 0.06 to 0.03 per eV per atom."]}, "run_times": {"this_property": ["The learned potential PET-MAD, relaxations and nudged elastic bands for an interstitial's hops (82 atoms, at least 5 paths, minima and saddles relaxed again with 244 atoms): 16 min on 16 vCPUs (Intel Xeon)."]}}